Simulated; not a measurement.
{"material": "amorphous Al₇₆Si₁₂Zr₁₂ oxide", "family": "optical oxide films and glasses", "design": {"base": "Al", "second": "Si", "second_percent": 12, "third": "Zr", "third_percent": 12, "fourth": null, "fourth_percent": 0}, "nominal_atomic_percent": {"Al": 29.01, "O": 61.83, "Si": 4.58, "Zr": 4.58}, "method": "One cell of this glass, which learned potentials quenched from the melt and DFT then relaxed. One cell's values scatter about the glass's. Springs kept the hot anions from pairing. So fast a quench leaves more disorder than a real glass has, and the composition may really crystallise or unmix. VASP then calculated the cells in r²SCAN+rVV10 at one k-point, without spin. A cell counts as relaxed if no force is over 0.15 eV/Å. A learned potential proposes how the ions follow a strain or a field, and directions in which it slides are pinned. That can leave one cell's modulus a fifth too high. The moduli are Voigt's averages, an upper bound. Neighbours are counted within 1.32 times the cation's usual distance to its three nearest anions, and their means are over the cations. The mean bond length averages each kind of bond's median. The formation energy is from the elements' crystals and molecules, whose runs had their own cutoff and k-meshes, with no correction. The electrons' responses are plain r²SCAN's. The spectrum is of independent electrons on a finer mesh, with the empty bands raised by HSE06's shift. Tauc's line is fitted where α is 30,000 to 200,000 per cm, and no gap is given where it ends well below the cells' lowest transitions. The index is at 633 nm, from ε∞ in a finite field, with that spectrum's dispersion.", "check_against_measurements": {"summary": "Against measurements on dense films and bulk glasses of oxides and oxynitrides, this method's mean error, and its root-mean-square error in a change, were: density 1% low and 5% (45 cases); Young's modulus 18% low and 21% (29 cases); index 1% high and 3% (34 cases); dielectric constant κ 3% low and 37% (76 cases); Tauc gap 13% low and 23% (31 cases, and 1 with no value). Over amorphous materials of all sorts, they were 1% high and 2% for 50 bond lengths, and 1% high and 13% for 53 coordination numbers. No formation energy or thermal conductivity was compared.", "properties": {"density": {"bar": "met", "least_change_taken_as_resolved": "12%"}, "Young's modulus": {"bar": "missed, with an error in a change of 21% (23% among films), against a bar of 11% and 64% for predicting no change", "least_change_taken_as_resolved": "26%"}, "refractive index": {"bar": "missed, with an error in a change of 4.1% among films, against a bar of 3.5% and 19% for predicting no change", "least_change_taken_as_resolved": "7%"}, "dielectric constant κ": {"bar": "missed, with an error in a change of 37% (45% among films), against a bar of 15% and 90% for predicting no change", "least_change_taken_as_resolved": "57%"}, "Tauc gap": {"bar": "missed, with an error in a change of 23%, against a bar of 9% and 39% for predicting no change", "least_change_taken_as_resolved": "26%"}, "mean bond length": {"bar": "missed, with an error in a change of 2.7% among films, against a bar of 2% and 22% for predicting no change", "least_change_taken_as_resolved": "4%"}, "mean coordination number": {"bar": "missed, with an error in a change of 13% (15% among films), against a bar of 10% and 69% for predicting no change", "least_change_taken_as_resolved": "17%"}}}, "atoms_in_the_cell": {"Al": 28, "O": 60, "Si": 4, "Zr": 5}, "density_g_per_cm3": 3.493, "youngs_modulus_gpa": 157.478, "mean_coordination": 4.784, "mean_bond_length_angstrom": 1.846, "formation_energy_ev_per_atom": -3.258, "bulk_modulus_gpa": 123.544, "shear_modulus_gpa": 61.154, "failures": [], "structure_from_the_learned_potential": {"cubic_cell_side_angstrom": 10.285, "positions_angstrom": {"Al": [[4.224, 7.312, 4.296], [9.077, 3.196, 8.787], [8.526, 6.542, 7.69], [1.631, 7.253, 5.592], [2.115, 1.587, 3.65], [7.581, 5.244, 10.214], [0.897, 0.567, 9.535], [6.217, 3.545, 7.617], [8.23, 10.03, 0.504], [4.084, 3.899, 3.422], [9.265, 7.313, 1.808], [2.509, 4.641, 6.159], [6.415, 8.126, 8.883], [1.676, 3.056, 8.904], [10.222, 9.901, 5.051], [8.945, 9.242, 7.793], [7.807, 9.801, 3.107], [3.325, 1.665, 1.246], [10.096, 4.648, 6.461], [10.034, 4.58, 1.141], [1.235, 8.312, 8.392], [4.291, 2.053, 5.553], [0.43, 9.968, 2.036], [6.59, 8.856, 5.698], [4.722, 9.912, 3.45], [5.092, 0.723, 7.892], [1.803, 7.063, 2.406], [2.858, 9.865, 5.931]], "O": [[3.667, 0.902, 6.802], [6.786, 5.099, 1.544], [8.969, 0.078, 6.208], [9.225, 4.814, 8.001], [8.796, 6.118, 5.935], [7.903, 8.365, 4.507], [7.512, 8.18, 7.151], [5.051, 8.123, 2.906], [1.206, 5.542, 1.806], [0.555, 8.205, 1.908], [6.2, 4.283, 9.335], [1.416, 3.768, 7.22], [2.105, 8.497, 6.772], [9.2, 3.472, 5.484], [9.949, 0.214, 0.548], [0.675, 2.51, 3.926], [5.87, 2.621, 5.994], [4.997, 7.399, 8.027], [5.098, 2.398, 8.446], [8.129, 2.028, 3.877], [1.865, 0.608, 2.194], [5.633, 7.799, 0.262], [1.081, 5.58, 5.611], [8.496, 3.625, 0.12], [1.98, 6.78, 8.901], [9.15, 3.798, 2.55], [5.689, 3.203, 3.251], [0.133, 2.089, 8.789], [7.425, 6.586, 9.064], [8.133, 8.671, 1.698], [7.782, 2.599, 7.696], [9.861, 7.644, 7.993], [6.394, 10.18, 4.138], [4.026, 9.06, 4.927], [1.539, 0.299, 5.0], [4.257, 0.092, 1.687], [0.279, 9.887, 8.207], [9.586, 10.146, 3.413], [3.403, 3.532, 5.119], [3.492, 6.134, 6.187], [2.32, 1.665, 9.981], [4.903, 2.49, 0.703], [7.809, 9.472, 9.218], [4.322, 5.653, 3.422], [5.829, 5.061, 6.867], [4.313, 4.974, 0.59], [9.119, 6.034, 0.656], [5.078, 9.771, 9.076], [3.278, 3.965, 9.039], [2.399, 7.354, 4.006], [2.943, 2.892, 2.515], [6.313, 0.139, 6.696], [3.136, 7.237, 1.22], [9.269, 6.503, 3.346], [7.437, 0.824, 1.662], [2.094, 9.333, 9.721], [5.634, 7.279, 5.482], [0.887, 4.144, 10.106], [0.061, 8.106, 5.177], [3.855, 1.134, 4.136]], "Si": [[5.034, 6.43, 6.781], [9.009, 7.19, 4.743], [9.477, 3.007, 3.94], [4.754, 3.594, 9.797]], "Zr": [[7.091, 2.901, 2.024], [5.258, 6.417, 1.683], [3.925, 9.012, 0.242], [2.398, 5.548, 10.272], [7.614, 1.625, 5.88]]}}, "structure_relaxed_by_dft": {"cubic_cell_side_angstrom": 10.278, "positions_angstrom": {"Al": [[4.223, 7.323, 4.291], [9.063, 3.171, 8.776], [8.513, 6.543, 7.691], [1.628, 7.249, 5.587], [2.111, 1.59, 3.649], [7.593, 5.236, 10.197], [0.901, 0.562, 9.526], [6.226, 3.533, 7.609], [8.226, 10.026, 0.497], [4.08, 3.909, 3.424], [9.26, 7.297, 1.802], [2.494, 4.639, 6.171], [6.409, 8.128, 8.881], [1.676, 3.052, 8.899], [10.209, 9.895, 5.046], [8.939, 9.236, 7.781], [7.799, 9.791, 3.099], [3.324, 1.671, 1.246], [10.072, 4.65, 6.457], [10.045, 4.569, 1.142], [1.238, 8.312, 8.383], [4.274, 2.057, 5.559], [0.431, 9.959, 2.038], [6.583, 8.843, 5.704], [4.726, 9.925, 3.452], [5.088, 0.717, 7.889], [1.811, 7.059, 2.404], [2.854, 9.862, 5.927]], "O": [[3.655, 0.906, 6.807], [6.789, 5.099, 1.531], [8.945, 0.064, 6.201], [9.201, 4.801, 8.003], [8.784, 6.113, 5.938], [7.88, 8.356, 4.499], [7.507, 8.167, 7.151], [5.05, 8.138, 2.9], [1.215, 5.54, 1.808], [0.553, 8.195, 1.913], [6.219, 4.271, 9.321], [1.394, 3.765, 7.223], [2.103, 8.492, 6.762], [9.176, 3.481, 5.473], [9.948, 0.207, 0.548], [0.68, 2.514, 3.94], [5.857, 2.607, 5.996], [4.998, 7.389, 8.027], [5.104, 2.389, 8.452], [8.125, 2.025, 3.863], [1.865, 0.607, 2.197], [5.632, 7.803, 0.266], [1.071, 5.582, 5.615], [8.495, 3.609, 0.119], [1.978, 6.774, 8.888], [9.156, 3.79, 2.536], [5.687, 3.214, 3.265], [0.138, 2.082, 8.792], [7.422, 6.588, 9.069], [8.136, 8.663, 1.69], [7.779, 2.574, 7.682], [9.86, 7.635, 7.981], [6.4, 10.2, 4.137], [4.031, 9.065, 4.927], [1.534, 0.296, 4.994], [4.264, 0.109, 1.695], [0.279, 9.887, 8.188], [9.575, 10.142, 3.408], [3.397, 3.54, 5.123], [3.477, 6.132, 6.19], [2.33, 1.66, 9.972], [4.918, 2.496, 0.716], [7.803, 9.476, 9.203], [4.317, 5.662, 3.418], [5.815, 5.045, 6.864], [4.33, 4.975, 0.579], [9.127, 6.02, 0.648], [5.076, 9.756, 9.072], [3.285, 3.96, 9.024], [2.4, 7.358, 4.004], [2.945, 2.896, 2.515], [6.287, 0.12, 6.685], [3.142, 7.232, 1.22], [9.237, 6.488, 3.338], [7.429, 0.822, 1.652], [2.09, 9.323, 9.717], [5.624, 7.271, 5.48], [0.905, 4.134, 10.111], [0.056, 8.099, 5.16], [3.845, 1.141, 4.142]], "Si": [[5.024, 6.419, 6.778], [8.992, 7.182, 4.737], [9.472, 3.009, 3.934], [4.765, 3.591, 9.785]], "Zr": [[7.07, 2.898, 2.009], [5.272, 6.418, 1.688], [3.926, 9.013, 0.259], [2.411, 5.547, 10.262], [7.591, 1.611, 5.847]]}}, "run_times": ["melt and quench on the learned potential PET-MAD-S 1.6 (with VASP's single points, to correct its pressure), 6 runs (97 to 102 atoms): 5,709 to 7,034 s each on 4 vCPUs (AMD EPYC).", "r²SCAN+rVV10 relaxation in VASP, 6 runs (97 to 102 atoms): 236 to 510 s each on 16 vCPUs (AMD EPYC, Intel Xeon).", "r²SCAN response to a field in VASP, 4 runs (97 to 102 atoms): 1,062 to 1,237 s each on 16 vCPUs (AMD EPYC, Intel Xeon).", "r²SCAN+rVV10 force constants in VASP, 4 runs (97 to 102 atoms): 371 to 645 s each on 16 vCPUs (AMD EPYC).", "r²SCAN+rVV10 elastic constants in VASP, 6 runs (97 to 102 atoms): 514 to 986 s each on 16 vCPUs (AMD EPYC, Intel Xeon).", "HSE06 levels in VASP, 4 runs (97 to 102 atoms): 78 to 164 s each on 16 vCPUs (AMD EPYC, Intel Xeon).", "r²SCAN optical spectrum in VASP, 4 runs (97 to 102 atoms): 243 to 668 s each on 16 vCPUs (AMD EPYC, Intel Xeon)."]}